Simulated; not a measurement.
{"formula": "Tl2NbI4Br2", "space_group": "C2/m", "property": "refractive index and optical absorption", "method": {"name": "r²SCAN+rVV10 by independent particles, moved to HSE06's gap, without excitons, local fields, phonons or spin–orbit coupling", "program": "dft", "known_error": "We have no test on magnets, and in our tests on 54 other crystals with direct gaps over 1.2 eV, it missed the refractive index measured below the gap by 3% on average."}, "notes": ["Spin–orbit coupling, which is left out, may change the gap and this spectrum.", "The onsets share the error of HSE06's gap. In our one test on a magnet of a 4d or 5d metal HSE06's gap was about 2 eV wider than the measured one, and in 44 magnetic insulators of 3d metals it missed by 0.7 eV on average.", "The remaining notes are on the crystal's structure and ground state.", "Without a U, the gap in r²SCAN+rVV10 of a compound with moments on an open d shell can be several times too narrow.", "r²SCAN+rVV10 can choose the wrong magnetic order, or give one to a crystal that really has none."], "caution": "Some of these results are doubtful; see the notes after them.", "values": {"refractive_index_at_long_wavelengths": 2.43, "electronic_permittivity": 5.92, "refractive_index_at_589_nm": 2.71, "refractive_index_at_589_nm_by_polarisation": {"at 9° from b": 2.65, "at 13° from c": 2.66, "nearly perpendicular to the bc plane": 2.81}, "birefringence_at_long_wavelengths": 0.095, "birefringence_at_589_nm": 0.163, "abbe_number": null, "onset_of_direct_absorption_at_1_per_μm_eV": 1.62, "onset_above_band_gap_eV": 0.34, "onset_of_direct_absorption_at_10_per_μm_eV": 2.63, "direct_absorption_at_589_nm_per_μm": 0.69, "efficiency_of_an_ideal_solar_cell_0.5_μm_thick_by_direct_absorption_percent": 12.3}, "structure": {"cell": {"a": 12.568, "b": 8.081, "c": 8.125, "beta": 129.58}, "sites": [["Tl", "4i", 0.251, 0, 0.7326], ["Nb", "2a", 0, 0, 0], ["I", "8j", 0.0349, 0.2459, 0.7913], ["Br", "4i", 0.2553, 0, 0.3051]], "relaxed_in": "r²SCAN+rVV10", "starting_structure": "a calculated one from the Alexandria database"}, "ground_state": {"method": "r²SCAN+rVV10", "program": "dft", "energy_above_hull_meV_per_atom": 5, "magnetic_order": "antiferromagnetic"}, "notes_on_the_results": {"notes": ["Every transition is moved up by 0.88 eV, which makes the least direct gap 1.51 eV, as in HSE06. The band gap in HSE06 is 1.28 eV, and without phonons nothing is absorbed between the two.", "The transition across r²SCAN+rVV10's least direct gap is forbidden or nearly so: its Kane energy 2|p|²/m is under 0.01 eV. The first transition at that point whose mean Kane energy is 1 eV or more lies 2.82 eV higher.", "Some polarisation reaches 1 per μm at 1.58 eV, but from 2.14 to 2.49 eV none does, and only at 2.58 eV do they all. The first polarisation lies at 17° from a and the last at 40° from b, 70° apart. In between, the strongest absorption falls back to 0.00 per μm, at 1.92 eV.", "Up to 9 eV, the mean ε₂, smoothed by 0.1 eV, has peaks of 0.22 at 1.7 eV, 4.9 at 2.8 eV and 8.8 at 5.3 eV.", "Light of 589 nm lies above the direct gap, so the index there is the real part of a complex one, which we haven't tested and which can change fast with the wavelength. The mean index rises by 0.6294 from 656 to 486 nm, for an Abbe number of 2.7, which doesn't count, since the crystal absorbs at or near those wavelengths.", "Sunlight (AM1.5G) offers 36.2 mA/cm² above the band gap of 1.28 eV, of which a film 500 nm thick on a mirror, with no reflection at its front, absorbs 13.9 by direct transitions. With only the radiative loss of a perfect absorber with that gap, a film's efficiency would be 12.3%. That is as uncertain as the absorption near the edge.", "The shift exceeds the gap that it corrects, so the strength of the absorption near the edge is uncertain. Where that absorption is strong, the index is uncertain too, even at long wavelengths. In a magnet one shift for all transitions is crude, and those within an ion's own shell, which colour many such crystals, are missing. Its magnetic order, with its orbitals, has less symmetry than the given structure, and so adds to any difference between polarisations. Domains, or warmth, would average that part out. With Tl, spin–orbit coupling could lower the edge by anything from almost nothing to about 1.2 eV, and no value from this spectrum is corrected for that. If p, d or f levels of Tl and I form a band edge, spin–orbit coupling mixes them, which can brighten a weak or forbidden transition, though not one that parity forbids, and can shrink the spread between polarisations.", "A weaker band lies below the main absorption, and the onset at 1 per μm may be either's."]}, "run_times": {"this_property": ["HSE06 single point with band energies (18 atoms, 12 k-points, bands at 9 k-points, spin-polarised): 95 s on 32 vCPUs (Intel Xeon).", "r²SCAN+rVV10 single point with independent-particle optics (18 atoms, 64 k-points, 239 bands, k·p interpolation between the k-points, spin-polarised): 3.5 min on 16 vCPUs (Intel Xeon).", "r²SCAN+rVV10 single point with independent-particle optics (18 atoms, 64 k-points, 1 k-point for the optics, 41 empty bands, spin-polarised): 1.7 min on 16 vCPUs (Intel Xeon).", "Together these used 2.2 vCPU-hours."]}}